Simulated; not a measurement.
{"formula": "Ba4OSe3", "space_group": "Pmm2", "property": "band gap under pressure", "method": {"name": "r²SCAN+rVV10, from cells of slightly less and more volume with the shape and atoms relaxed, at 0 K", "program": "dft", "known_error": "In our tests of r²SCAN on nine mostly stiff crystals without moments, the gap's dE/d ln V was on average 1.0 eV from the measured one and its dE/dP 7 meV per GPa, though a soft crystal's error per GPa can be many times that."}, "notes": ["The remaining notes are on the crystal's structure and ground state.", "The gap in r²SCAN+rVV10 is typically 20 to 30% too narrow, by our tests."], "caution": "Some of these results are doubtful; see the notes after them.", "structure": {"cell": {"a": 4.442, "b": 9.029, "c": 6.563}, "sites": [["Ba", "1a", 0, 0, 0], ["Ba", "1b", 0, 0.5, 0.0693], ["Ba", "2h", 0.5, 0.2184, 0.5637], ["O", "1a", 0, 0, 0.6225], ["Se", "1b", 0, 0.5, 0.5705], ["Se", "2h", 0.5, 0.2449, 0.0714]], "relaxed_in": "r²SCAN+rVV10", "starting_structure": "a calculated one from the Open Quantum Materials Database"}, "values": {"gap_slope_with_pressure_meV_per_GPa": -61.1, "gap_slope_with_log_volume_eV": 2.49, "least_direct_gap_slope_with_log_volume_eV": 2.49, "hydrostatic_bulk_modulus_GPa": 40.7}, "ground_state": {"method": "r²SCAN+rVV10", "program": "dft", "energy_above_hull_meV_per_atom": 119, "band_gap_eV": 2.22, "magnetic_order": "none"}, "notes_on_the_results": {"notes": ["With 2% less and more volume (steps of 0.02 in ln V), and the shape and atoms relaxed, the pressure changes by +0.85 and −0.78 GPa, which is a bulk modulus of 40.7 GPa. Each 1% of volume changes a by 0.34%, b by 0.28% and c by 0.38%.", "The r²SCAN+rVV10 gap changes by −51 meV when squeezed and by +49 meV when stretched, so dE/d ln V is 2.49 eV and dE/dP is −61.1 meV per GPa.", "The gap stays direct, so the least direct gap has nearly the same slope.", "A small strain leads to a lower energy, so the structure may be unstable, and these results are for it with its symmetry kept.", "The remaining notes are on the crystal's structure and ground state.", "The crystal's relaxation began in space group Pm with 8 atoms in the primitive cell, and ended within 0.03 Å of the higher symmetry of space group Pmm2."]}, "run_times": {"this_property": ["r²SCAN+rVV10 relaxation in a fixed cell, 7 runs (8 atoms, 144 k-points): from 9 s (1 step) to 24 s (4 steps) on 16 vCPUs (AMD EPYC), summing to 2.0 min.", "r²SCAN+rVV10 single point with band energies, 3 runs (8 atoms, 36 k-points, bands at 42 k-points): 18 to 20 s each on 4 vCPUs (AMD EPYC), summing to 57 s.", "Together these used 36 vCPU-minutes."]}}